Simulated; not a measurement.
{"formula": "C30H28CuN8O6S2", "space_group": "P-1", "property": "band gap and magnetic moments under pressure", "method": {"name": "r²SCAN+rVV10, from cells of slightly less and more volume with the shape and atoms relaxed, at 0 K", "program": "dft", "known_error": "In our tests of r²SCAN on nine mostly stiff crystals without moments, the gap's dE/d ln V was on average 1.0 eV from the measured one and its dE/dP 7 meV per GPa, though a soft crystal's error per GPa can be many times that, and those tests say nothing of a magnet's slopes."}, "notes": ["Its molecules, chains or layers are only weakly bound to one another, so the modulus, and any slope per GPa, is rough.", "The remaining notes are on the crystal's structure and ground state.", "Without a U, the gap in r²SCAN+rVV10 of a compound with moments on an open d shell can be several times too narrow.", "r²SCAN+rVV10 can choose the wrong magnetic order, or give one to a crystal that really has none."], "caution": "Some of these results are doubtful; see the notes after them.", "values": {"gap_slope_with_pressure_meV_per_GPa": -85.0, "gap_slope_with_log_volume_eV": 0.99, "least_direct_gap_slope_with_log_volume_eV": 1.04, "log_moment_slope_with_log_volume": null, "hydrostatic_bulk_modulus_GPa": 11.6}, "structure": {"cell": {"a": 7.052, "b": 9.852, "c": 12.492, "alpha": 101.95, "beta": 106.86, "gamma": 106.79}, "sites": [["Cu", "1a", 0, 0, 0], ["C", "2i", 0.0098, 0.9836, 0.2335], ["C", "2i", 0.0237, 0.3352, 0.5238], ["C", "2i", 0.0128, 0.6548, 0.1295], ["C", "2i", 0.0373, 0.5014, 0.9487], ["C", "2i", 0.071, 0.0528, 0.683], ["C", "2i", 0.0761, 0.7057, 0.7173], ["C", "2i", 0.1357, 0.3561, 0.3612], ["C", "2i", 0.1854, 0.3757, 0.4812], ["C", "2i", 0.1862, 0.729, 0.5566], ["C", "2i", 0.2398, 0.7507, 0.6767], ["C", "2i", 0.2903, 0.106, 0.7118], ["C", "2i", 0.3283, 0.0814, 0.9028], ["C", "2i", 0.3435, 0.3121, 0.1403], ["C", "2i", 0.3405, 0.8318, 0.1316], ["C", "2i", 0.4219, 0.1178, 0.8237], ["O", "2i", 0.2468, 0.8726, 0.0516], ["O", "2i", 0.3205, 0.7129, 0.4089], ["O", "2i", 0.47, 0.1304, 0.4181], ["N", "2i", 0.118, 0.0339, 0.8753], ["N", "2i", 0.2236, 0.1876, 0.1125], ["N", "2i", 0.2414, 0.7406, 0.1808], ["N", "2i", 0.3571, 0.7737, 0.5131], ["H", "2i", 0.0393, 0.9622, 0.4035], ["H", "2i", 0.0375, 0.4386, 0.1037], ["H", "2i", 0.0459, 0.3509, 0.7991], ["H", "2i", 0.0586, 0.3533, 0.617], ["H", "2i", 0.0629, 0.2854, 0.922], ["H", "2i", 0.1139, 0.7207, 0.8105], ["H", "2i", 0.1793, 0.0274, 0.2525], ["H", "2i", 0.2103, 0.5605, 0.9808], ["H", "2i", 0.2624, 0.3898, 0.3284], ["H", "2i", 0.35, 0.4235, 0.5428], ["H", "2i", 0.3299, 0.7018, 0.2368], ["H", "2i", 0.3572, 0.1341, 0.6474], ["H", "2i", 0.4058, 0.7996, 0.7356], ["H", "2i", 0.4254, 0.0918, 0.9909], ["S", "2i", 0.4884, 0.5182, 0.8176]], "relaxed_in": "r²SCAN+rVV10", "starting_structure": "a measured one from the Crystallography Open Database"}, "ground_state": {"method": "r²SCAN+rVV10", "program": "dft", "energy_above_hull_meV_per_atom": 301, "band_gap_eV": 1.65, "magnetic_order": "ferromagnetic", "kind_of_order_is_decided_in_this_method": false}, "notes_on_the_results": {"notes": ["With 2% less and more volume (steps of 0.02 in ln V), and the shape and atoms relaxed, in the same magnetic order, the pressure changes by +0.25 and −0.21 GPa, which is a bulk modulus of 11.6 GPa. Each 1% of volume changes a by 0.30%, b by 0.31% and c by 0.45%, and the angles too.", "The r²SCAN+rVV10 gap changes by −21 meV when squeezed and by +18 meV when stretched, so dE/d ln V is 0.99 eV and dE/dP is −85.0 meV per GPa.", "The least direct gap changes by −21 meV when squeezed and by +20 meV when stretched, so its dE/d ln V is 1.04 eV and its dE/dP is −89.4 meV per GPa.", "The moments are too weak for a slope, at 0.016 μB per atom. From the squeezed cell to the stretched one, the integral of the spin density's size is 0.016, 0.016 and 0.016 μB per atom.", "A slope of under 1 eV in the volume is within the method's error, so even its sign is unsure.", "The remaining notes are on the crystal's structure and ground state.", "The crystal's relaxation moved far from the starting structure.", "Its volume ends 7% smaller than in the measured structure from which it began. The calculation leaves out thermal and zero-point expansion.", "The magnetic order is undecided, since the lowest states are too close to rank with confidence. The spins lie 7.1 Å or more apart and hardly couple, so they would be paramagnetic at all but the lowest temperatures."]}, "run_times": {"this_property": ["r²SCAN+rVV10 relaxation in a fixed cell, 11 runs (75 atoms, 60 k-points, spin-polarised): from 1.7 min (7 steps) to 14 min (10 steps) on 16 vCPUs, summing to 72 min.", "r²SCAN+rVV10 single point with band energies, 3 runs (75 atoms, 60 k-points, spin-polarised): from 60 s to 2.3 min (both of those: bands at 31 k-points) on 16 vCPUs, summing to 4.3 min.", "Together these used 20 vCPU-hours."]}}